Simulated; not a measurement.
{"formula": "CuF2", "space_group": "P2_1/c", "property": "relaxed structure and ground state", "method": {"name": "optB86b-vdW", "program": "VASP 6.6.1", "in_general": "The crystal is relaxed with density functional theory in VASP, a plane-wave PAW code, using optB86b-vdW, a nonlocal van der Waals functional, with spin. DFT starts from a learned potential's guess (PET-MAD or PET-OMat) where that lies near the starting structure, and from the starting structure too where the guess goes far. A few collinear magnetic orders are tried wherever a moment survives, and the relaxation keeps the starting symmetry unless such an order lowers it. All this is at 0 K, for perfectly ordered crystals, without zero-point energy, spin–orbit coupling or a Hubbard U. VASP gives the energies, forces and stresses, and our own optimiser moves the atoms and the cell, with the stress corrected for the finite cutoff."}, "structure": {"cell": {"a": 3.35, "b": 4.573, "c": 5.339, "beta": 120.38}, "sites": [["Cu", "2a", 0, 0, 0], ["F", "4e", 0.2477, 0.2002, 0.7903]], "relaxed_in": "optB86b-vdW", "starting_structure": "a measured one from the Crystallography Open Database", "before_relaxation": {"space_group": "P2_1/c", "cell": {"a": 3.309, "b": 4.569, "c": 5.362, "beta": 121.11}, "sites": [["Cu", "2a", 0, 0, 0], ["F", "4e", 0.2558, 0.2032, 0.7951]]}}, "values": {"volume_Å3_per_atom": 11.76, "density_g_per_cm3": 4.78, "formation_energy_eV_per_atom": -1.599, "band_gap_eV": 0.53, "least_direct_gap_eV": 0.76, "magnetic_order": "antiferromagnetic", "net_spin_moment_μB_per_formula_unit": 0.0, "largest_atomic_spin_moment_μB": 0.61}, "measured": ["Measured at an unlisted temperature: a = 3.309 Å, b = 4.569 Å, c = 5.362 Å and β = 121.11° (Fischer et al., Journal of Physics and Chemistry of Solids 35, 1683, 1974; COD 1533167). The relaxed volume is 1.7% larger. In the measured cell, the relaxed fractional coordinates put every atom within 0.03 Å of its measured place."], "notes_on_the_results": {"notes": ["Relaxed CuF₂: space group P2_1/c, 6 atoms in the primitive cell, 11.76 Å³ per atom, 4.78 g/cm³", "Neighbours: Cu has 6 F (2 at 1.92, 2 at 1.93 and 2 at 2.36 Å) [CuF₆ octahedron, uneven bonds, angles 78 to 102°]. F has 3 Cu (1 at 1.92, 1 at 1.93 and 1 at 2.36 Å, the nearest two 132° apart). The shortest Cu–Cu distance is 3.35 Å.", "The strongest bonds, judged by their lengths, form a three-dimensional network, which would be layers without the Cu–F bonds of 2.36 Å or more.", "Formation energy: −1.599 eV per atom, from fcc Cu (space group Fm-3m) and F₂ molecules.", "Magnetism: antiferromagnetic, with no net moment. Spins are opposed in all of the Cu–Cu pairs at 3.35 Å and in all at 3.51 Å. The spins form alternating (1 0 −2) layers, 2.5 Å apart. The moments within atomic spheres, whose radii are about 0.4 of each atom's shortest bond and so grow with it, are Cu ±0.61 μB.", "This is the lowest state found from 13 collinear starts. On the structure relaxed from parallel spins, rougher runs with fewer k-points give the states these energies in meV per Cu, by the share of Cu–Cu pairs that are opposed: this order (all at 3.29 Å, all at 3.53 Å and none at 4.57 Å), −18.1; none at 3.29 Å, half at 3.53 Å and all at 4.57 Å, −12.6; half at 3.29 Å, all at 3.53 Å and none at 4.57 Å, −12.0; none at 3.29 Å, half at 3.53 Å and none at 4.57 Å, −10.9; parallel, 0. With each relaxed and with the full k-points, this state lies 35 meV per Cu below parallel spins. The list leaves out further states, from −9.5 up. In the list, the state at 0 is a metal.", "Band gap (optB86b-vdW): 0.53 eV, indirect. The least direct gap is 0.76 eV. That is in the zone of the magnetic cell, which is twice as large as the crystal's primitive cell and folds its bands."]}, "run_times": {"this_calculation": ["VASP, optB86b-vdW single point, 17 runs: from 26 s (6 atoms, 72 k-points, spin-polarised, light settings) to 3.6 min (12 atoms, 96 k-points, spin-polarised, light settings) on 16 vCPUs, summing to 20 min.", "VASP, optB86b-vdW single point, 2 runs (24 atoms, spin-polarised, light settings): 2.6 min (48 k-points) and 4.8 min (50 k-points) on 32 vCPUs (AMD EPYC).", "The learned potential PET-OMat, finite-difference Hessian to precondition DFT's relaxation, 4 runs: from 9 s (6 atoms) to 10 s (12 atoms) on 4 vCPUs (AMD EPYC), summing to 38 s.", "VASP, optB86b-vdW relaxation, 4 runs (spin-polarised): from 2.5 min (12 atoms, 72 k-points, 3 steps) to 9.4 min (6 atoms, 280 k-points, 7 steps) on 16 vCPUs (AMD EPYC), summing to 23 min.", "VASP, optB86b-vdW single point with band energies (12 atoms, 150 k-points, bands at 362 k-points, spin-polarised): 9.5 min on 16 vCPUs (AMD EPYC).", "Together these used 18 vCPU-hours."]}}